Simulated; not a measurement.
{"formula": "Tm6ReO12", "space_group": "R-3", "property": "surface energy and band edges", "of": {"face": "(2 1 -3 4)", "termination": "O (out of Tm6ReO12), with Tm6ReO11 (out of Tm6ReO12) at 1.79 Å and Tm6ReO12 at 3.63 Å beneath it as cut"}, "method": {"name": "r²SCAN on a slab, with HSE06 for the band edges that are marked so", "program": "our DFT code", "known_error": "Magnets with a gap are untested, and on ten faces of other crystals ionisation energies were on average 0.8 eV too low in r²SCAN and 0.4 eV off in HSE06, and up to 1.7 and 1.1 too low."}, "notes": ["The slab was started in the crystal's magnetic order, and no other was tried at the face.", "The band edges are the crystal's own, and leave out the face's states in the gap.", "The moments are sizes, for each element's outermost atoms, however deep those lie. Each is within a sphere whose radius is about 0.4 of its atom's shortest bond, so a change in that bond at the face changes the value by that alone.", "The cut isn't flat, but goes round some atoms.", "The cut breaks 21.3 Tm–O (2.15 to 2.64 Å) bonds per nm², for the two new faces together.", "The slab's atoms weren't shaken in DFT, so any distortion that orders the orbitals at the face may have been missed. In our tests with a U on six faces whose ions have a choice of orbitals, shaking lowered two surface energies, by 12 and 23%.", "The band edges leave out the 4f levels of Tm, which may really lie in the gap and set the ionisation energy or the affinity.", "The slab is bare and stoichiometric. A learned potential (PET-OMat) chose its cut and starting positions, from which r²SCAN relaxed it, with its middle held. A reconstruction may have been missed.", "The values leave out spin–orbit coupling.", "The remaining notes are on the crystal's structure and ground state.", "Tm is calculated as trivalent, with its 4f electrons held in the core, so their moment and levels are left out. Its PAW file is pslibrary's, regenerated with an added f projector that was set by agreement with VASP.", "Tm's empty 4f level may really lie below the conduction band, and narrow the gap.", "The ground state's values with spin–orbit coupling are our DFT code's without it, plus the changes that VASP finds in r²SCAN, since our DFT code can't add it with our PAW files that hold 4f electrons in the core.", "The magnetic orders were compared without spin–orbit coupling, which is strong on Re, and can change which is lowest.", "r²SCAN can choose the wrong magnetic order, or give one to a crystal that really has none."], "caution": "Some of these results are doubtful; see the notes after them.", "values": {"surface_energy_J_per_m2": 1.42, "ionisation_energy_eV": 4.22, "electron_affinity_eV": 3.76, "ionisation_energy_hse06_eV": 5.06, "electron_affinity_hse06_eV": 3.42, "gap_at_face_eV": 0.13, "filled_surface_states_above_valence_top_eV": 0.32, "tensile_surface_stress_averaged_over_directions_N_per_m": 0.2, "outer_atoms_move_out_from_slab_middle_A": {"O": -0.06}, "moment_within_spheres_of_topmost_atoms_μB": {"Re": 0.0}, "their_moment_within_spheres_in_the_crystal_μB": {"Re": 0.46}}, "structure": {"cell": {"a": 9.605, "c": 9.116}, "sites": [["Tm", "18f", 0.0405, 0.2536, 0.6433], ["Re", "3a", 0, 0, 0], ["O", "18f", 0.0315, 0.2221, 0.3992], ["O", "18f", 0.0368, 0.1863, 0.8882]], "relaxed_in": "r²SCAN", "starting_structure": "a measured one from the Crystallography Open Database", "slab": {"atoms": 171, "thickness_A": 16.6, "surface_cell": {"a": 6.32, "b": 20.9, "gamma": 95.3}}}, "ground_state": {"method": "r²SCAN", "program": "our DFT code", "energy_above_hull_meV_per_atom": 0, "magnetic_order_without_4f_moments": "ferromagnetic", "kind_of_order_is_decided_in_this_method": false}, "notes_on_the_results": {"notes": ["Relaxing moves O atoms by up to 1.2 Å, so the values are of a face that has rearranged, and may no longer end as it was cut.", "Another cut of this face gives 1.38 J/m².", "The remaining notes are on the crystal's structure and ground state.", "The magnetic order is undecided, since the lowest states are too close to rank with confidence.", "Without a U, the gap in r²SCAN of a compound with moments on an open d shell can be several times too narrow."]}, "run_times": {"this_property": ["The learned potential PET-OMat, first guess at the structure, which DFT may not use (19 atoms): 8 s on 4 vCPUs (Intel Xeon).", "The learned potential PET-OMat, screening and relaxations of candidate slabs, 6 runs: from 11 s (at most 96 atoms) to 9.5 min (at most 96 atoms, 13 faces) on 16 vCPUs (AMD EPYC), summing to 17 min.", "Our DFT code, r²SCAN relaxation in a fixed cell, 15 runs (spin-polarised, cell with vacuum): from 2.1 min (76 atoms, 9 k-points, 10 steps) to 18 min (171 atoms, 8 k-points, 10 steps) on 16 vCPUs, summing to 2.2 h.", "Our DFT code, r²SCAN single point, 20 runs (spin-polarised): from 33 s (19 atoms, 190 k-points) to 17 min (171 atoms, 27 k-points, cell with vacuum) on 16 vCPUs (AMD EPYC), summing to 79 min.", "Our DFT code, r²SCAN single point with band energies, 6 runs (spin-polarised): from 10 s (19 atoms, 100 k-points, bands at 1 k-point) to 20 min (171 atoms, 24 k-points, bands at 14 k-points, cell with vacuum) on 16 vCPUs (AMD EPYC), summing to 61 min.", "Our DFT code, r²SCAN single point with band energies (19 atoms, 54 k-points, bands at 1 k-point, spin-polarised): 17 s on 4 vCPUs (AMD EPYC).", "Our DFT code, HSE06 single point with band energies (19 atoms, 54 k-points, bands at 1 k-point, spin-polarised): 3.1 min on 16 vCPUs (AMD EPYC).", "Our DFT code, HSE06 single point, unfinished (76 atoms, 9 k-points, spin-polarised, cell with vacuum): 5.0 h on 32 vCPUs (AMD EPYC).", "Our DFT code, HSE06 single point, 3 runs (114 atoms, spin-polarised, cell with vacuum): from 2.6 h (3 k-points) to 5.9 h (4 k-points) on 32 vCPUs (Intel Xeon), summing to 14 h.", "Our DFT code, HSE06 single point, out of memory (114 atoms, 4 k-points, spin-polarised, cell with vacuum): 14 s on 16 vCPUs (AMD EPYC).", "Together these used 689 vCPU-hours.", "These runs were for 5 cuts of its faces together."]}}